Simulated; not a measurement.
{"material": "amorphous Si₆₅Al₂₅B₁₀ oxynitride with 50% N", "family": "silicate glasses and oxynitrides", "design": {"base": "Si", "second": "B", "second_percent": 10, "third": "Al", "third_percent": 25, "fourth": null, "fourth_percent": 0, "nitrogen": 50}, "nominal_atomic_percent": {"Al": 10.16, "B": 4.07, "N": 29.67, "O": 29.67, "Si": 26.42}, "method": "The learned potential PET-MAD-S 1.6 cooled 6 melts of about 100 atoms (starting temperature 3900 to 4400 K) at 110 to 120 K/ps, with its pressure corrected to DFT's, to 45% of their starting temperature, and then to 300 K in a few ps. r²SCAN+rVV10 then relaxed each glass's atoms and volume at 0 K. Springs kept the hot anions from pairing. So fast a quench leaves more disorder than a real glass has, and the composition may really crystallise or unmix. VASP then calculated the cells in r²SCAN+rVV10 at one k-point, without spin. A cell counts as relaxed if no force is over 0.15 eV/Å. A learned potential proposes how the ions follow a strain or a field, and directions in which it slides are pinned. That can leave one cell's modulus a fifth too high. The moduli are Voigt's averages, an upper bound. Neighbours are counted within 1.32 times the cation's usual distance to its three nearest anions, and their means are over the cations. The mean bond length averages each kind of bond's median. The formation energy is from the elements' crystals and molecules, whose runs had their own cutoff and k-meshes, with no correction. The electrons' responses are plain r²SCAN's. The spectrum is of independent electrons on a finer mesh, with the empty bands raised by HSE06's shift. Tauc's line is fitted where α is 30,000 to 200,000 per cm, and no gap is given where it ends well below the cells' lowest transitions. The index is at 633 nm, from ε∞ in a finite field, with that spectrum's dispersion.", "check_against_measurements": {"summary": "Against measurements on dense films and bulk glasses of oxides and oxynitrides, this method's mean error, and its root-mean-square error in a change, were: density 1% low and 5% (45 cases); Young's modulus 18% low and 21% (29 cases); index 1% high and 3% (34 cases); dielectric constant κ 3% low and 37% (76 cases); Tauc gap 13% low and 23% (31 cases, and 1 with no value). Over amorphous materials of all sorts, they were 1% high and 2% for 50 bond lengths, and 1% high and 13% for 53 coordination numbers. No formation energy or thermal conductivity was compared.", "properties": {"density": {"bar": "met", "least_change_taken_as_resolved": "12%"}, "Young's modulus": {"bar": "missed, with an error in a change of 21% (23% among films), against a bar of 11% and 64% for predicting no change", "least_change_taken_as_resolved": "26%"}, "refractive index": {"bar": "missed, with an error in a change of 4.1% among films, against a bar of 3.5% and 19% for predicting no change", "least_change_taken_as_resolved": "7%"}, "dielectric constant κ": {"bar": "missed, with an error in a change of 37% (45% among films), against a bar of 15% and 90% for predicting no change", "least_change_taken_as_resolved": "57%"}, "Tauc gap": {"bar": "missed, with an error in a change of 23%, against a bar of 9% and 39% for predicting no change", "least_change_taken_as_resolved": "26%"}, "mean bond length": {"bar": "missed, with an error in a change of 2.7% among films, against a bar of 2% and 22% for predicting no change", "least_change_taken_as_resolved": "4%"}, "mean coordination number": {"bar": "missed, with an error in a change of 13% (15% among films), against a bar of 10% and 69% for predicting no change", "least_change_taken_as_resolved": "17%"}}}, "caution": "Some of these results are doubtful; see the notes after them.", "density_g_per_cm3": {"mean": 2.819, "standard_error": 0.035, "cells": 6}, "youngs_modulus_gpa": {"mean": 161.668, "standard_error": 7.321, "cells": 6}, "refractive_index": {"mean": 1.8, "standard_error": 0.011, "cells": 4}, "static_dielectric_constant": {"mean": 7.485, "standard_error": 0.14, "cells": 4}, "tauc_gap_ev": {"mean": 5.026, "standard_error": 0.251, "cells": 4}, "mean_coordination": {"mean": 3.976, "standard_error": 0.028, "cells": 6}, "mean_bond_length_angstrom": {"mean": 1.717, "standard_error": 0.005, "cells": 6}, "formation_energy_ev_per_atom": {"mean": -1.953, "standard_error": 0.008, "cells": 6}, "reuss_lower_bound_on_youngs_modulus_gpa": 151.74, "neighbours": {"Al": {"N": {"number": 2.459, "median_distance_angstrom": 1.888}, "O": {"number": 1.82, "median_distance_angstrom": 1.835}}, "B": {"N": {"number": 1.958, "median_distance_angstrom": 1.442}, "O": {"number": 0.875, "median_distance_angstrom": 1.389}}, "N": {"Al": {"number": 0.838, "median_distance_angstrom": 1.888}, "B": {"number": 0.263, "median_distance_angstrom": 1.442}, "Si": {"number": 2.034, "median_distance_angstrom": 1.724}}, "O": {"Al": {"number": 0.62, "median_distance_angstrom": 1.835}, "B": {"number": 0.117, "median_distance_angstrom": 1.389}, "Si": {"number": 1.57, "median_distance_angstrom": 1.641}}, "Si": {"N": {"number": 2.275, "median_distance_angstrom": 1.724}, "O": {"number": 1.756, "median_distance_angstrom": 1.641}}}, "spectrum": {"note": "Near and below the gap it includes the defect states that so fast a quench leaves.", "photon_energy_ev": [4.0, 4.5, 5.0, 5.5, 6.0, 6.5, 7.0, 7.5, 8.0], "epsilon_2": [0.01, 0.015, 0.042, 0.14, 0.265, 0.54, 0.883, 1.42, 1.843]}, "notes_on_the_results": {"known_limit": "Over the 6 cells of amorphous Si₆₅Al₂₅B₁₀ oxynitride with 50% N, 4 of the 24 B atoms have only two neighbours. The learned potential's fast quench often leaves such atoms, so boron's coordination here, and the properties that depend on it, needn't be a real glass's.", "remarks": ["HSE06's highest filled and lowest empty levels at Γ, which may be a defect's, lie 4.87, 3.72, 4.75, 4.23 eV apart in the cells. It puts the six levels on each side of the gap 0.95 eV further apart, on average, than r²SCAN does.", "Tauc's line is fitted to the cells' mean r²SCAN spectrum of independent electrons, raised by that much, where α is 30,000 to 200,000 cm⁻¹. α first reaches 10,000 cm⁻¹ at 5.20 eV and 100,000 cm⁻¹ at 6.70 eV.", "The cells' own indices are 1.811, 1.799, 1.820, 1.770, and those cells' mean density is 2.808 g/cm³."]}, "run_times": ["melt and quench on the learned potential PET-MAD-S 1.6 (with VASP's single points, to correct its pressure), 6 runs (98 to 101 atoms): 4,175 to 7,965 s each on 4 vCPUs (AMD EPYC).", "r²SCAN+rVV10 relaxation in VASP, 6 runs (98 to 101 atoms): 170 to 438 s each on 16 vCPUs (AMD EPYC, Intel Xeon).", "r²SCAN response to a field in VASP, 4 runs (98 to 101 atoms): 603 to 1,260 s each on 16 vCPUs (AMD EPYC, Intel Xeon).", "r²SCAN+rVV10 force constants in VASP, 4 runs (98 to 101 atoms): 362 to 606 s each on 16 vCPUs (AMD EPYC, Intel Xeon).", "r²SCAN+rVV10 elastic constants in VASP, 6 runs (98 to 101 atoms): 465 to 1,484 s each on 16 vCPUs (AMD EPYC, Intel Xeon).", "HSE06 levels in VASP, 4 runs (98 to 101 atoms): 53 to 121 s each on 16 vCPUs (AMD EPYC).", "r²SCAN optical spectrum in VASP, 4 runs (98 to 101 atoms): 380 to 701 s each on 16 vCPUs (AMD EPYC, Intel Xeon)."]}